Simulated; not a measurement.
{"formula": "NdAuPb", "space_group": "P6_3/mmc", "property": "optical response and colour of a metal", "method": {"name": "r²SCAN", "program": "our DFT code", "known_error": "In our tests on 21 metals, its reflectance near 633 nm missed the measured one by 4 percentage points in the median, but by 19 to 28 in copper, TiN and AuAl₂, and in an earlier test by 38 in VN."}, "notes": ["The spectrum is that of independent particles, without local fields or spin–orbit coupling. The free electrons' damping isn't calculated, but taken as 0.1 eV. The transitions between bands are smeared by 0.1 eV, and their lifetimes, which would smooth peaks and dips, are left out.", "A reflectance is a flat surface's at normal incidence, and the colour is that of its mirror reflection in daylight. They and ε are means over polarisations. The film is free-standing and has that mean ε, and the sunlight is AM1.5G. The sphere is far smaller than the wavelength, and a value for a range is a mean over photon energy.", "r²SCAN puts the filled d bands of Au too high, so any transitions from them begin too low, in a true metal by some tenths of an eV. The 4f electrons of Nd are held in the core, so every transition from or to them is missing.", "The lowest plasmon is taken as the first energy at which ε₁ rises through zero with an ε₂ under 2, or under 5 if that zero is sharp. The strongest peak of energy loss can lie far higher. Over 8 eV ε₁ often grazes zero, so the plasmon can be many eV wide, and another zero could have counted. Its energy hasn't been tested against measurement.", "The remaining notes are on the crystal's structure and ground state.", "A real form can lie above another if it is made at high pressure or temperature. DFT can also misrank two forms, as r²SCAN puts rutile above anatase, and hcp Co above bcc.", "Nd is calculated as trivalent, with its 4f electrons held in the core, so their moment and levels are left out. Its PAW file is pslibrary's, regenerated with an added f projector that was set by agreement with VASP.", "The ground state's values with spin–orbit coupling are our DFT code's without it, plus the changes that VASP finds in r²SCAN, since our DFT code can't add it with our PAW files that hold 4f electrons in the core."], "values": {"unscreened_plasma_energy_of_free_electrons_eV": 2.72, "least_unscreened_plasma_energy_over_polarisations_eV": 1.81, "polarisation_of_plasmon_and_onset": "across c", "lowest_plasmon_eV": 11.0, "interband_onset_eV": null, "reflectance_percent": {"450 nm": 47, "550 nm": 48, "633 nm": 54, "650 nm": 55}, "permittivity_at_633_nm": {"ε1": -2.8, "ε2": 18}, "interband_ε2": {"0.5 eV": 35, "0.75 eV": 62, "1 eV": 38, "1.25 eV": 30, "1.5 eV": 28, "2 eV": 17, "3 eV": 14, "5 eV": 8.8}, "plasmonic_quality_−ε1/ε2_at_633_nm": 0.15, "colour_CIELAB": {"L*": 76, "a*": 3, "b*": 2, "C*": 3}, "sunlight_absorbed_by_an_opaque_piece_percent": 44, "daylight_through_a_10_nm_film_percent": 28, "width_of_hyperbolic_range_eV": 0.0, "absorption_of_a_small_sphere_in_water_um2_per_um3": {"400 to 700 nm": 16, "700 to 1350 nm": 5.0}, "mean_interband_ε2_from_800_to_2500_nm": 41}, "structure": {"cell": {"a": 4.809, "c": 7.895}, "sites": [["Nd", "2a", 0, 0, 0], ["Au", "2c", "1/3", "2/3", 0.25], ["Pb", "2d", "1/3", "2/3", 0.75]], "relaxed_in": "r²SCAN", "starting_structure": "a calculated one from the Materials Project"}, "ground_state": {"method": "r²SCAN", "program": "our DFT code", "energy_above_hull_meV_per_atom": 150, "magnetic_order_without_4f_moments": "none"}, "notes_on_the_results": {"notes": ["The free electrons' plasma energy is 2.72 eV (3.1 across c and 1.8 along c). The plasmon is given for light polarised across c, where the crystal conducts best. That polarisation's ε₁ first rises through zero at 0.41 eV, but with an ε₂ of 36 that is too damped to count as a plasmon. The lowest zero that is sharp, or has little loss, is the plasmon at 11.00 eV.", "Up to 8 eV, the mean ε₂ of the transitions between bands has a local peak of 64 at 0.7 eV. For light polarised across c, the ε₂ of the transitions between bands is already over 1 at 0.3 eV, the lowest energy that is looked at, so no onset is given. A clear window, in which it stays under 1 just above the plasmon, is looked for only where the plasmon lies under 5 eV.", "At 633 nm, by axis, ε is −4.5 + 22i across c and 0.54 + 11i along c. Depending on the polarisation, it reflects 59% across c and 43% along c, a contrast of 16 points.", "The absorption of a small sphere of it in water has no strong, clear peak between 0.5 and 5 eV, but rises to 56 μm² per μm³ by 5 eV. The sphere's plasmon needs ε₁ near −3.5 and a small ε₂.", "From 0.76 eV to 1.63 eV, ε₁ is negative for one polarisation and positive for another, and that is the widest of several such stretches. But to count as hyperbolic it has to be larger in size than ε₂ in both, and no such range is 0.05 eV wide. Within that stretch it comes nearest at 0.88 eV, where ε is 17 + 39i across c and −31 + 73i along c.", "The remaining notes are on the crystal's structure and ground state.", "The crystal lies 150 meV per atom above another structure of this formula, one built by analogy with a form of GdAuPb, in space group F-43m."]}, "run_times": {"this_property": ["Our DFT code, r²SCAN single point with independent-particle optics (6 atoms, 486 k-points, 54 empty bands): 10 min on 4 vCPUs (AMD EPYC)."]}}